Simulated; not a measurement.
{"formula": "Nb3Al", "space_group": "Pm-3n", "property": "relaxed structure and ground state", "method": {"name": "RPBE", "program": "dft", "in_general": "The crystal is relaxed with density functional theory in a plane-wave PAW code, using RPBE, a GGA functional, with spin. DFT starts from a learned potential's guess (PET-MAD or PET-OMat) where that lies near the starting structure, and from the starting structure too where the guess goes far. A few collinear magnetic orders are tried wherever a moment survives, and the relaxation keeps the starting symmetry unless such an order lowers it. All this is at 0 K, for perfectly ordered crystals, without zero-point energy, spin–orbit coupling, a Hubbard U or long-range dispersion forces."}, "structure": {"cell": {"a": 5.227}, "sites": [["Nb", "6c", 0.25, 0, 0.5], ["Al", "2a", 0, 0, 0]], "relaxed_in": "RPBE", "starting_structure": "a calculated one from the Materials Project", "before_relaxation": {"space_group": "Pm-3n", "cell": {"a": 5.207}, "sites": [["Nb", "6c", 0.25, 0, 0.5], ["Al", "2a", 0, 0, 0]]}}, "values": {"volume_Å3_per_atom": 17.85, "density_g_per_cm3": 7.11, "formation_energy_eV_per_atom": -0.187, "band_gap_eV": 0.0, "magnetic_order": "none"}, "notes_on_the_results": {"notes": ["Relaxed Nb₃Al: space group Pm-3n, 8 atoms in the primitive cell, 17.85 Å³ per atom, 7.11 g/cm³", "Neighbours: Nb has 10 Nb (2 at 2.61 and 8 at 3.20 Å) and 4 Al at 2.92 Å. Al has 12 Nb at 2.92 Å [icosahedron].", "Formation energy: −0.187 eV per atom, from bcc Nb (space group Im-3m) and fcc Al (space group Fm-3m).", "Magnetism: no moments. No lower state came from starting with parallel or opposed spins. The first, coarse run had moments, which died in the relaxation.", "Band gap (RPBE): none, so it is a metal. The density of states at the Fermi level, averaged over about 0.1 eV, is 1.81 per eV per atom."]}, "run_times": {"this_calculation": ["RPBE single point, 11 runs: from 4 s (8 atoms, 256 k-points, light settings) to 14 s (16 atoms, 128 k-points, spin-polarised, light settings) on 4 vCPUs (AMD EPYC), summing to 85 s.", "RPBE relaxation (8 atoms, 7×7×7 k-mesh, spin-polarised, 5 steps): 9 s on 4 vCPUs (AMD EPYC).", "RPBE single point with band energies, 2 runs (8 atoms, 500 k-points, bands at 78 k-points): 6 to 7 s each on 4 vCPUs (AMD EPYC).", "Together these used 7.1 vCPU-minutes."]}}